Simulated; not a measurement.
{"formula": "In2GaF5", "space_group": "C2/c", "property": "lattice thermal conductivity", "of": {"temperature_K": 300}, "method": {"name": "the phonons' Boltzmann equation by relaxation times, with three-phonon and isotope scattering, and wave-like tunnelling between branches, on forces from r²SCAN+rVV10", "program": "The DFT code and phono3py 4.13, with our own scripts for the force constants", "known_error": "In our tests near 300 K, some in PBEsol, crystals that were too anharmonic for this method or had imaginary modes came out at 0.3 to 4 times the measured value."}, "notes": ["The crystal is taken as perfectly ordered, and any mixing of its elements on one kind of site, as in a solid solution, would usually lower the conductivity, and greatly if their masses differ widely.", "An element's sites are numbered in the order in which the structure lists them.", "Wavevectors q are in the reciprocal axes of the conventional cell.", "The remaining notes are on the crystal's structure and ground state.", "The gap of a halide in r²SCAN+rVV10 is typically 25 to 35% too narrow, by our tests."], "caution": "Some of these results are doubtful; see the notes after them.", "structure": {"cell": {"a": 17.785, "b": 4.967, "c": 7.229, "beta": 123.61}, "sites": [["In", "8f", 0.1591, 0.5361, 0.5122], ["Ga", "4a", 0, 0, 0], ["F", "4e", 0, 0.8447, 0.25], ["F", "8f", 0.062, 0.3107, 0.1622], ["F", "8f", 0.111, 0.1574, 0.6039]], "relaxed_in": "r²SCAN+rVV10", "starting_structure": "a calculated one from the Alexandria database"}, "values": {"conductivity_W_per_m_K": null}, "ground_state": {"method": "r²SCAN+rVV10", "program": "dft", "energy_above_hull_meV_per_atom": 35, "magnetic_order": "none"}, "notes_on_the_results": {"notes": ["The conductivity isn't settled, since the fitted force constants give imaginary phonons, among them one of 12i cm⁻¹ at the zone-boundary point q = (1, 0, 0) (in the Brillouin zone of C2/c), moving the atoms mostly along c, with 42% of its kinetic energy on F (18% on F2 and 17% on F3), 33% on In and 25% on Ga, so the crystal may be unstable at 0 K in this method, though the error from the fit or the k-points can be as large in a soft mode.", "With the imaginary modes simply left out, phono3py gives 0.90 W/(m K) at 300 K, as a mean over directions, with principal values from 0.40 to 1.6. That is by relaxation times and tunnelling, and without four-phonon scattering. It may be far off, and counts as no value. In our test in DFT, five real crystals with modes of up to 110i cm⁻¹ came out at 0.3 to 1.9 times their measured conductivities.", "In its harmonic spectrum, by frozen waves, a mode at Γ or on the zone's boundary is too soft, beside the calculation's noise, to be sure of its frequency or that it's real.", "The remaining notes are on the crystal's structure and ground state.", "The crystal's relaxation moved far from the starting structure."]}, "run_times": {"this_property": ["Drawing of randomly displaced supercells: 1 s on 4 vCPUs (Intel Xeon).", "r²SCAN+rVV10 single point, 88 runs: from 6 s (80 atoms, 2 k-points) to 22 s (80 atoms, 2×2×2 k-mesh) on 16 vCPUs, summing to 17 min.", "r²SCAN+rVV10 single point, 2 runs (48 atoms, 4 k-points): 16 to 17 s each on 4 vCPUs (AMD EPYC).", "r²SCAN DFPT permittivity and Born charges with their ground state (16 atoms, 72 k-points, further k-points of its own for the field's response): 32 s on 16 vCPUs (AMD EPYC).", "phono3py, harmonic phonons, after a fit of force constants to given forces (16 atoms, 462 q-points): 96 s on 16 vCPUs (Intel Xeon).", "phono3py, phonon Boltzmann transport by relaxation times with three-phonon scattering, after a fit of force constants to given forces (16 atoms, 462 q-points): 3.4 min on 16 vCPUs (AMD EPYC).", "Together these used 6.0 vCPU-hours."]}}